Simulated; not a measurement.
{"formula": "Sc5NbN6", "space_group": "C2/m", "property": "Bader charges", "method": {"name": "r²SCAN, with Bader's analysis of the density", "program": "our DFT code", "known_error": "In our tests on over 100 crystals, our DFT code's and VASP's mean charges of an element differed by 0.01 e in the median, and by about 0.3 e at most, in perchlorates, where our DFT code's match a calculation with all the electrons."}, "notes": ["A Bader charge is not an oxidation state: in a salt it's usually smaller, and in an alloy it also counts how the atoms share the space.", "Our own script averages the atoms' charges, and gives any maximum of the density on a bond between two like atoms of a non-metal or metalloid to those atoms.", "Electrons between the atoms, as in an electride, count as an atom's unless the density has a maximum there."], "structure": {"cell": {"a": 5.471, "b": 9.471, "c": 5.47, "beta": 109.46}, "sites": [["Sc", "2a", 0, 0, 0], ["Sc", "4g", 0, 0.3324, 0], ["Sc", "4h", 0, 0.1667, 0.5], ["Nb", "2d", 0, 0.5, 0.5], ["N", "4i", 0.256, 0, 0.7459], ["N", "8j", 0.2451, 0.3368, 0.7452]], "relaxed_in": "r²SCAN", "starting_structure": "a calculated one from the Alexandria database"}, "values": {"mean_charges_e": {"Sc": 1.82, "Nb": 2.14, "N": -1.87}, "mean_basin_volumes_Å3": {"Sc": 8.7, "Nb": 10.8, "N": 13.2}}, "ground_state": {"method": "r²SCAN", "program": "our DFT code", "energy_above_hull_meV_per_atom": 23, "magnetic_order": "none"}, "run_times": {"this_property": ["Our DFT code, r²SCAN single point with Bader charges (12 atoms, 9×9×9 k-mesh): 19 s on 16 vCPUs (Intel Xeon)."]}}